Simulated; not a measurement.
{"material": "amorphous SiO₂/largely crystalline HfO₂ with an oxide layer of 75% Po and 25% Ga", "family": "dipole layers between amorphous silica and largely crystalline hafnia", "design": {"dopant": "Po", "codopant": "Ga", "share": 25}, "added_cations_1e14_per_cm2": {"Ga": 1.81, "Po": 5.44}, "method": "Learned potentials made this structure. NEP89 quenched the two films, and PET-MAD relaxed them, and then, with every mass set to 25 u, melted the middle of the stack at 5000 K, held it at 3200 K for 4.5 ps, cooled it to 1400 K in 9 ps and then to 100 K, and relaxed it. r²SCAN at 500 eV (PAW, Γ point, dipole correction) then relaxed it for up to 12 steps, towards 0.12 eV/Å. Atoms tagged 0 stayed where the potentials put them, and those tagged 2 moved as one body. The undoped stacks' and crystalline oxides' values were calculated beforehand in the DFT code, with the same PAW files. A threshold shift is the vacuum step of a blank, which is the same stack with a layer of HfO₂, less this stack's.", "check_against_measurements": "This method missed its check: for six elements, differences between mean shifts were 0.32 V off, where 0.25 was allowed and predicting no change gives 0.44. That supports a large change's direction, and not its size. The other quantities are unchecked. No measured shift was compared for Ga. No measured shift was compared for Po.", "limits": "There is no silicon channel, gate metal or fixed charge, and the layer was put at the interface by hand. The potentials have no explicit long-range electrostatics. PET-MAD's energies favour large dipoles more than r²SCAN's do, so it probably exaggerates differences between layers. The slab's free faces can set its gap. The melt's height is fixed by an assumed volume for each oxide, which the added thickness mostly repeats.", "note": "This is one small glass. Its step scatters from glass to glass by 0.6 to 1.2 V, depending on the layer, so only the mean of many is a prediction. A state's shares are as the DFT code divides it among the atoms, and another division would give other shares.", "zero_of_the_shifts": "The blank only adds HfO₂ to HfO₂, which should shift nothing, yet its vacuum step lies 0.26 ± 0.05 V from that of the stack with no layer, for an unknown cause. So the zero of these shifts is unsure by about that much, and those from the blank were mostly more negative than the measured ones.", "threshold_shift_of_all_cells_V": {"mean": -0.705, "standard_error": 0.066, "cells": 123, "mean_from_the_stack_with_no_layer": -0.446}, "r2SCAN": {"vacuum_step_hafnia_less_silica_eV": -0.223, "slab_gap_eV": 3.087, "highest_filled_state_shares": {"O": 0.95, "Si": 0.0, "Hf": 0.04, "Po": 0.0, "Ga": 0.0}, "lowest_empty_state_shares": {"O": 0.45, "Si": 0.0, "Hf": 0.04, "Po": 0.49, "Ga": 0.0}, "threshold_shift_V": -1.27, "largest_force_left_eV_per_angstrom": 0.271, "dopants": {"Ga": {"effective_coordination_number": 4.26, "oxygen_bond_angstrom": 1.877, "share_of_its_oxygens_on_Si": 0.0, "share_of_its_oxygens_on_Hf": 0.78}, "Po": {"effective_coordination_number": 3.48, "oxygen_bond_angstrom": 2.056, "share_of_its_oxygens_on_Si": 0.11, "share_of_its_oxygens_on_Hf": 0.67}}, "Si_O_Si_bridges": 44, "oxygens_on_one_Si": 8, "O_O_bonds": 0}, "HSE06_on_that_structure": {"vacuum_step_hafnia_less_silica_eV": -0.269, "slab_gap_eV": 4.057}, "structure_from_the_learned_potentials": {"cell_angstrom": [10.5, 10.5, 29.0], "elements": "O Si Si O O Si Si O O Si O O Si O O O O O Si O O O O O O O O O Si O O Si O O O Si Si O O O Si O O O Si O O Si O O Si Si Si O Si O O O O Si O O Si Si Si O Si Si O O O O Hf Hf O Hf Hf O O O Hf Hf O O O O O O O O O O Hf O O O Hf Hf Hf O O O O O O Hf O Hf O O O O O O O O O Hf Hf Hf O O O Hf O O O Hf O O Hf Hf Hf O O Hf O O Hf O O Hf O Hf Po O O O Po Po Po O Ga O O Po O O O O Ga O O O O O Po", "tags": "10001011111010010011000010101010111011110000100001011100011010100010011012111211221212221212222112122111222112121122222121111112121121222211112211111111111111111111111", "positions_angstrom": [[0.284, 0.123, 9.818], [2.773, 7.508, 5.9], [5.548, 6.995, 6.704], [3.584, 1.217, 7.645], [2.412, 1.709, 9.858], [3.217, 6.475, 8.411], [10.419, 4.946, 10.399], [3.115, 3.146, 12.34], [4.072, 10.136, 9.616], [4.048, 9.913, 11.229], [8.294, 2.502, 9.009], [2.497, 7.604, 7.5], [1.41, 0.824, 10.804], [8.548, 8.969, 5.742], [0.393, 4.509, 6.479], [3.206, 1.21, 17.019], [6.854, 7.806, 7.216], [10.115, 5.268, 8.842], [3.796, 1.185, 9.192], [4.246, 8.36, 11.725], [9.142, 8.653, 8.313], [6.147, 5.694, 5.943], [2.276, 0.732, 5.513], [8.913, 0.657, 7.28], [1.446, 4.466, 10.708], [10.33, 0.14, 5.135], [3.487, 6.958, 19.17], [8.212, 4.478, 7.186], [2.129, 1.322, 18.19], [4.796, 1.503, 5.363], [0.656, 1.742, 11.899], [2.027, 4.667, 6.433], [3.013, 6.888, 9.916], [9.802, 8.702, 11.971], [5.065, 2.117, 9.609], [0.05, 9.358, 8.733], [5.331, 3.707, 9.377], [2.536, 10.397, 11.647], [5.348, 0.282, 11.7], [8.385, 4.41, 15.468], [6.69, 4.342, 6.644], [7.545, 0.778, 5.019], [4.416, 7.71, 5.748], [2.776, 3.269, 6.023], [6.929, 0.543, 11.236], [5.593, 3.934, 7.786], [2.401, 5.958, 5.465], [9.656, 5.201, 7.295], [9.346, 6.672, 6.684], [7.739, 10.248, 12.331], [8.824, 0.057, 5.748], [2.96, 4.377, 11.308], [0.31, 7.766, 11.217], [0.645, 8.164, 9.671], [1.202, 10.078, 5.84], [2.55, 5.073, 7.921], [4.798, 6.534, 8.065], [10.181, 6.27, 11.266], [4.028, 4.368, 10.058], [6.364, 1.635, 5.776], [6.669, 4.206, 10.173], [6.475, 1.238, 7.358], [7.943, 3.207, 10.426], [3.366, 1.736, 6.13], [7.773, 1.135, 8.342], [0.888, 9.844, 7.431], [3.129, 7.18, 11.479], [8.456, 7.984, 7.008], [6.737, 3.186, 5.531], [3.47, 5.737, 12.134], [7.317, 0.229, 9.655], [1.851, 8.677, 5.247], [4.471, 3.41, 19.771], [4.631, 2.164, 23.555], [9.917, 9.989, 20.265], [8.202, 3.484, 19.886], [1.052, 8.852, 19.766], [2.88, 1.016, 23.979], [4.194, 2.565, 14.885], [8.473, 4.596, 18.225], [2.878, 10.082, 22.452], [6.384, 10.08, 22.45], [10.418, 10.181, 14.228], [4.631, 3.417, 21.973], [0.775, 7.412, 14.556], [6.383, 8.707, 23.92], [9.881, 8.706, 23.931], [8.142, 8.669, 21.968], [6.379, 9.912, 20.321], [2.879, 6.268, 23.98], [6.418, 7.266, 20.253], [4.631, 0.693, 22.164], [9.878, 4.826, 22.456], [8.13, 5.945, 22.16], [6.382, 1.015, 23.978], [2.86, 4.445, 20.463], [8.022, 8.357, 19.847], [4.63, 7.415, 23.552], [5.122, 1.947, 16.656], [1.123, 8.669, 21.968], [8.133, 3.419, 21.971], [2.679, 1.996, 19.608], [6.309, 4.216, 20.251], [9.024, 8.66, 15.754], [1.13, 0.696, 22.163], [2.877, 4.828, 22.458], [4.629, 5.942, 22.165], [1.128, 3.448, 19.835], [3.872, 4.346, 18.057], [6.382, 3.457, 23.926], [9.953, 2.269, 20.046], [8.133, 0.696, 22.16], [1.17, 10.452, 18.365], [9.843, 7.451, 20.002], [1.13, 3.418, 21.976], [2.876, 8.708, 23.92], [6.381, 6.267, 23.979], [8.133, 2.163, 23.554], [6.381, 4.829, 22.455], [7.182, 5.193, 16.786], [4.632, 8.667, 21.968], [10.448, 5.74, 16.477], [5.586, 8.835, 18.104], [7.116, 8.87, 16.754], [1.219, 5.083, 18.594], [9.89, 4.766, 20.295], [7.788, 1.726, 19.084], [8.132, 7.415, 23.551], [8.024, 7.105, 13.482], [9.876, 3.455, 23.93], [8.741, 9.138, 13.57], [9.65, 0.956, 18.525], [1.127, 7.416, 23.553], [2.923, 9.46, 20.288], [9.878, 6.263, 23.981], [9.881, 10.077, 22.454], [9.88, 1.012, 23.981], [1.128, 5.943, 22.165], [4.792, 8.328, 19.851], [5.138, 1.784, 18.783], [6.132, 3.628, 17.033], [9.899, 6.117, 18.491], [2.88, 3.458, 23.931], [1.13, 2.162, 23.558], [0.53, 8.983, 15.769], [8.225, 9.768, 18.305], [8.089, 7.148, 17.947], [6.83, 2.15, 14.772], [10.211, 5.461, 14.535], [1.42, 2.428, 13.734], [5.543, 3.224, 13.568], [1.532, 4.472, 14.15], [8.596, 2.518, 15.353], [9.943, 2.942, 14.109], [0.995, 7.646, 18.071], [6.094, 7.185, 14.009], [9.169, 1.438, 16.658], [0.879, 2.367, 17.978], [1.729, 7.709, 12.003], [9.278, 3.919, 10.941], [6.473, 0.456, 18.778], [6.335, 0.385, 16.84], [7.337, 2.123, 11.48], [6.765, 9.099, 14.679], [5.882, 5.019, 14.476], [6.299, 6.97, 16.051], [2.734, 5.986, 17.613]]}, "structure_after_r2SCAN": {"cell_angstrom": [10.5, 10.5, 29.0], "elements": "O Si Si O O Si Si O O Si O O Si O O O O O Si O O O O O O O O O Si O O Si O O O Si Si O O O Si O O O Si O O Si O O Si Si Si O Si O O O O Si O O Si Si Si O Si Si O O O O Hf Hf O Hf Hf O O O Hf Hf O O O O O O O O O O Hf O O O Hf Hf Hf O O O O O O Hf O Hf O O O O O O O O O Hf Hf Hf O O O Hf O O O Hf O O Hf Hf Hf O O Hf O O Hf O O Hf O Hf Po O O O Po Po Po O Ga O O Po O O O O Ga O O O O O Po", "tags": "10001011111010010011000010101010111011110000100001011100011010100010011012111211221212221212222112122111222112121122222121111112121121222211112211111111111111111111111", "positions_angstrom": [[0.28, 0.111, 9.82], [2.773, 7.508, 5.9], [5.548, 6.995, 6.704], [3.584, 1.217, 7.645], [2.383, 1.709, 9.832], [3.217, 6.475, 8.411], [10.438, 4.913, 10.384], [3.109, 3.14, 12.299], [4.043, 10.137, 9.615], [4.036, 9.929, 11.231], [8.314, 2.489, 9.006], [2.497, 7.604, 7.5], [1.397, 0.833, 10.796], [8.548, 8.969, 5.742], [0.393, 4.509, 6.479], [2.763, 0.941, 16.843], [6.854, 7.806, 7.216], [10.115, 5.268, 8.842], [3.776, 1.188, 9.192], [4.202, 8.372, 11.72], [9.142, 8.653, 8.313], [6.147, 5.694, 5.943], [2.276, 0.732, 5.513], [8.913, 0.657, 7.28], [1.461, 4.424, 10.642], [10.33, 0.14, 5.135], [2.987, 6.613, 19.168], [8.212, 4.478, 7.186], [1.712, 0.984, 18.053], [4.796, 1.503, 5.363], [0.629, 1.75, 11.879], [2.027, 4.667, 6.433], [2.986, 6.904, 9.907], [9.629, 8.64, 11.805], [5.034, 2.128, 9.615], [0.05, 9.358, 8.733], [5.333, 3.709, 9.385], [2.54, 10.45, 11.665], [5.338, 0.31, 11.67], [8.089, 4.063, 15.321], [6.69, 4.342, 6.644], [7.545, 0.778, 5.019], [4.416, 7.71, 5.748], [2.776, 3.269, 6.023], [6.957, 0.458, 11.233], [5.593, 3.934, 7.786], [2.401, 5.958, 5.465], [9.656, 5.201, 7.295], [9.346, 6.672, 6.684], [7.64, 10.064, 12.322], [8.824, 0.057, 5.748], [2.951, 4.385, 11.304], [0.258, 7.754, 11.185], [0.644, 8.143, 9.644], [1.202, 10.078, 5.84], [2.55, 5.073, 7.921], [4.798, 6.534, 8.065], [10.236, 6.221, 11.271], [4.063, 4.42, 10.077], [6.364, 1.635, 5.776], [6.683, 4.143, 10.2], [6.475, 1.238, 7.358], [7.965, 3.156, 10.44], [3.366, 1.736, 6.13], [7.773, 1.135, 8.342], [0.888, 9.844, 7.431], [3.055, 7.22, 11.466], [8.456, 7.984, 7.008], [6.737, 3.186, 5.531], [3.369, 5.776, 12.131], [7.316, 0.204, 9.634], [1.851, 8.677, 5.247], [4.083, 3.067, 19.679], [4.233, 1.814, 23.423], [9.541, 9.638, 20.114], [7.825, 3.165, 19.754], [0.679, 8.499, 19.648], [2.482, 0.666, 23.847], [4.013, 2.14, 14.679], [8.145, 4.233, 18.053], [2.48, 9.732, 22.32], [5.985, 9.73, 22.318], [10.156, 9.938, 14.276], [4.232, 3.067, 21.841], [-0.098, 7.272, 14.122], [5.985, 8.358, 23.788], [9.483, 8.356, 23.799], [7.744, 8.319, 21.836], [5.932, 9.553, 20.159], [2.48, 5.918, 23.848], [6.0, 6.912, 20.124], [4.233, 0.343, 22.032], [9.48, 4.477, 22.324], [7.732, 5.595, 22.028], [5.984, 0.665, 23.846], [2.454, 4.103, 20.309], [7.603, 7.977, 19.737], [4.232, 7.065, 23.42], [4.707, 1.581, 16.564], [0.724, 8.319, 21.836], [7.735, 3.069, 21.839], [2.288, 1.656, 19.452], [5.926, 3.867, 20.1], [8.678, 8.424, 15.754], [0.732, 0.346, 22.031], [2.479, 4.478, 22.326], [4.231, 5.592, 22.033], [0.721, 3.112, 19.712], [3.576, 4.025, 17.924], [5.984, 3.107, 23.794], [9.551, 1.926, 19.948], [7.735, 0.346, 22.028], [0.796, 10.087, 18.198], [9.441, 7.092, 19.875], [0.731, 3.068, 21.844], [2.478, 8.358, 23.788], [5.982, 5.917, 23.847], [7.735, 1.813, 23.422], [5.982, 4.479, 22.323], [6.845, 4.807, 16.63], [4.234, 8.317, 21.836], [10.136, 5.605, 16.23], [5.145, 8.293, 17.892], [6.7, 8.505, 16.626], [0.824, 4.688, 18.366], [9.517, 4.432, 20.147], [7.399, 1.41, 18.963], [7.734, 7.065, 23.419], [7.791, 6.742, 13.309], [9.478, 3.105, 23.798], [8.581, 8.785, 13.491], [9.262, 0.594, 18.452], [0.729, 7.066, 23.421], [2.534, 9.148, 20.148], [9.479, 5.913, 23.848], [9.483, 9.727, 22.322], [9.482, 0.662, 23.849], [0.73, 5.594, 22.032], [4.381, 7.992, 19.713], [4.752, 1.448, 18.664], [5.779, 3.248, 16.797], [9.533, 5.813, 18.344], [2.482, 3.108, 23.799], [0.732, 1.812, 23.426], [0.164, 8.578, 15.668], [7.748, 9.418, 18.219], [7.707, 6.783, 17.817], [6.746, 1.752, 14.528], [9.81, 5.126, 14.342], [1.38, 2.367, 13.717], [5.417, 2.806, 13.416], [1.314, 4.378, 13.964], [8.416, 2.144, 15.252], [9.896, 2.676, 14.219], [0.587, 7.318, 17.955], [5.88, 6.826, 13.822], [8.804, 1.026, 16.579], [0.452, 2.015, 17.871], [1.674, 7.804, 11.995], [9.294, 3.892, 10.95], [6.113, 0.137, 18.662], [5.865, -0.008, 16.727], [7.418, 2.029, 11.476], [6.497, 8.714, 14.505], [5.672, 4.642, 14.191], [6.002, 6.575, 15.846], [2.399, 5.626, 17.574]]}, "run_times": ["melt and quench of 2 cells with the learned potential PET-MAD, 64 runs (167 atoms): 2,151 to 11,276 s each on 4 vCPUs (AMD EPYC, Intel Xeon).", "r²SCAN relaxation, 127 runs (167 atoms): 520 to 3,984 s each on 16 vCPUs (AMD EPYC, Intel Xeon).", "HSE06 single point, 4 runs (167 atoms): 663 to 1,108 s each on 16 vCPUs (AMD EPYC, Intel Xeon)."]}